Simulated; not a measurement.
{"formula": "ZrNi4P2", "space_group": "P4_2/mnm", "property": "Raman spectrum", "method": {"name": "harmonic modes at Γ, from force constants by perturbation theory in r²SCAN", "program": "The DFT code, with our own scripts for the modes and their symmetries", "known_error": "In our tests on 8 metals, half of 23 measured Raman lines were met within 2.1%, but three were 13 to 15% off."}, "notes": ["Only a few kinds of bond are examined in naming a mode's motion, so it may also stretch others.", "The lines' areas aren't calculated.", "The k-points can move a metal's low modes far: in our tests a denser mesh raised one by half in one metal, and made a large imaginary one real in another."], "caution": "Some of these results are doubtful; see the notes after them.", "structure": {"cell": {"a": 6.895, "c": 3.546}, "sites": [["Zr", "2a", 0, 0, 0], ["Ni", "8i", 0.1656, 0.5843, 0], ["P", "4f", 0.2803, 0.2803, 0]], "relaxed_in": "r²SCAN", "starting_structure": "a calculated one from the Materials Project"}, "values": {"lines_allowed_by_symmetry": 12, "strongest_line_cm-1": null, "strongest_line_percent_of_area": null, "strongest_line_efficiency_1e-9_per_cm_per_sr": null, "total_efficiency_1e-9_per_cm_per_sr": null, "lines": [{"frequency_cm-1": 136, "symmetry": "A1g", "kinetic_energy_and_motion": "Ni 90%"}, {"frequency_cm-1": 137, "symmetry": "B1g", "kinetic_energy_and_motion": "Ni 81%, P 19%"}, {"frequency_cm-1": 163, "symmetry": "B1g", "kinetic_energy_and_motion": "Ni 89%"}, {"frequency_cm-1": 165, "symmetry": "Eg", "kinetic_energy_and_motion": "Ni 81%, P 19%"}, {"frequency_cm-1": 190, "symmetry": "B2g", "kinetic_energy_and_motion": "Ni 90%"}, {"frequency_cm-1": 197, "symmetry": "Eg", "kinetic_energy_and_motion": "Ni 100%"}, {"frequency_cm-1": 275, "symmetry": "A1g", "kinetic_energy_and_motion": "Ni 56%, P 44%"}, {"frequency_cm-1": 294, "symmetry": "B2g", "kinetic_energy_and_motion": "Ni 100%"}, {"frequency_cm-1": 314, "symmetry": "B2g", "kinetic_energy_and_motion": "P 90%"}, {"frequency_cm-1": 329, "symmetry": "A1g", "kinetic_energy_and_motion": "Ni 55%, P 45%; stretches Ni–P"}, {"frequency_cm-1": 374, "symmetry": "B1g", "kinetic_energy_and_motion": "P 70%, Ni 30%; stretches Ni–P"}, {"frequency_cm-1": 376, "symmetry": "Eg", "kinetic_energy_and_motion": "P 81%, Ni 19%; stretches Ni–P"}], "optical_modes_by_where_symmetry_allows_them": {"Raman": "3A1g + 3B1g + 3B2g + 3Eg", "infrared": "2A2u + 7Eu", "neither Raman nor infrared": "A1u + 3A2g + 3B1u + B2u"}}, "ground_state": {"method": "r²SCAN", "program": "dft", "energy_above_hull_meV_per_atom": 0, "magnetic_order": "none"}, "notes_on_the_results": {"notes": ["In r²SCAN the crystal has no gap, so any laser would be in resonance.", "A separate calculation of its harmonic spectrum, by frozen waves, found no imaginary mode at its own wavevectors."]}, "run_times": {"this_property": ["r²SCAN DFPT Γ-point phonons with their ground state (14 atoms, 504 k-points): 25 min on 16 vCPUs (AMD EPYC)."]}}